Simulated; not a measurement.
{"fragment": "BBr2", "formula": "BBr2", "face": "W(110)", "about": "Part of a network of reactions for the thermal atomic layer deposition of W on itself. The slab was cut from the crystal at rev-vdW-DF2's lattice (a = 3.172 Å), and is 6.7 Å thick, with its lowest 50% of atoms held. In rev-vdW-DF2's tests of this slab with Cl, CO and an adatom, a finer k-mesh than the energies' moved an energy of adsorption by up to 0.04 eV (2.1%), a wider cell (where the site was the same) by 0.010 eV (0.5%), and more held layers by 0.02 eV (0.8%), where the percentages are of those energies' mean size.", "method": "Plane-wave PAW DFT. rev-vdW-DF2 made the structures and vibrations, from starts that learned potentials proposed, and r²SCAN+rVV10, optB88-vdW and RPBE are single points on those structures. optB88-vdW is close kin to rev-vdW-DF2, so their agreement shows little, and RPBE has no dispersion, so it binds large fragments too weakly. A star marks what is adsorbed. Each fragment is alone in its cell on a clean face, where a film that grows is crowded and rough. Energies are electronic, with no zero-point energy unless they say so. The slab is W64, with its lowest 32 atoms held, in a cell of 1.14 nm² by 22.5 Å, with a dipole correction. Its k-mesh is 3×3 for structures and 3×3 for energies, which are extrapolated from a Gaussian smearing of 0.2 eV. Each energy had a search for lower electronic states. rev-vdW-DF2's also tested for a magnet, and the other methods have spin only where it found one. Free molecules and solids were relaxed in rev-vdW-DF2 too, in cells and meshes of their own, and each method has one cutoff for them and the slab. Atoms count as bonded within 1.22 times the sum of their covalent radii plus 0.1 Å, and hollows of different stacking aren't told apart. Wavenumbers are with the slab held still, so by the reduced mass the stretch of a bond to one of its atoms is too low, by up to about half where that atom is much the lighter.", "search": "The learned potential PET-MAD relaxed 112 starts, which were made by docking it at random sites. It then tried 64 changes to the lowest. Another learned potential relaxed 144 more starts. DFT relaxed 6 of the proposed structures. Its state came from none of those searches' starts, but from a second search or a saddle's descent.", "known_errors": ["Against 9 binding energies of H, O and small molecules on Ru, Rh and Ir, derived from measurements, the mean absolute error was 0.33 eV (29% of the mean size) in rev-vdW-DF2, 0.49 (43%) in r²SCAN+rVV10, 0.33 (29%) in optB88-vdW and 0.29 (25%) in RPBE. In rev-vdW-DF2, all of them were too strong. RPBE's error is mostly that of NH₃ and two alkanes, which it binds too weakly or not at all. In rev-vdW-DF2, 7 differences between them of over 0.2 eV (0.61 on average) were 25% off, and 100% had the right sign. So rev-vdW-DF2 missed our pass mark (0.2 eV and 25%, with differences under 50% off and 85% right in sign). Trends between faces are barely tested. No measured case had a halogen, a precursor or a large ligand, or was on Mo or a compound.", "A random 75 early fragments were searched again, about three times as hard and from another seed. In rev-vdW-DF2 that found a state over 0.1 eV lower (3% of a mean formation energy) in 6 of them, by at most 0.8 eV. The larger ones among them had had about 50 to 65 starts on PET-MAD, where later ones have 112."], "first_starts_that_became_something_else_on_PET-MAD": {"BBr* + Br*": 103, "B* + 2 Br*": 1}, "formation_energy_eV": {"reaction": "2 HBr(g) + BH3(g) → BBr2* + 2.5 H2(g)", "rev-vdW-DF2": -3.72, "r²SCAN+rVV10": -4.0, "optB88-vdW": -3.59, "RPBE": -2.62, "range": "1.38 eV, 40% of their mean size (0.41 eV without RPBE)", "signs": "agree"}, "in_rev-vdW-DF2": {"bonded": "Br to 1 W; B to 3 W; Br to 2 W", "bonds_to_the_slab_Å": {"Br1–W(s)": [2.78], "B2–W(s)": [2.19, 2.33, 2.44], "Br3–W(s)": [2.73, 2.79]}, "own_bonds_Å": {"Br1–B2": 2.07, "B2–Br3": 2.15}, "bader_charge_e": -0.88, "bader_charges_e": {"Br1": -0.44, "B2": -0.02, "Br3": -0.42}, "work_function_eV": {"clean": 5.02, "with_it": 4.78}, "d_band_centre_of_the_bonded_atoms_when_clean_eV": 0.0, "largest_move_of_a_slab_atom_Å": 0.08, "wavenumbers_cm-1": "43 56 67 103 113 156 307 420 539", "poses_and_their_eV_above_it_on_the_structures_mesh": [["Br to 1 W; B to 3 W; Br to 2 W", 0.0], ["Br to 1 W (×2); B to 4 W", 0.2], ["Br to 1 W (×2); B to 3 W", 0.24]], "structure_Å": "Br1 0.00 0.00 2.84; B2 1.30 -0.99 1.57; Br3 3.28 -1.00 2.42; W(s) 0.00 0.22 0.07; W(s) 0.89 -2.47 0.01; W(s) 2.75 0.22 0.03; W(s) 3.70 -2.42 0.06"}, "doubts": ["Some of these results are doubtful; see the notes after them."], "notes_on_the_results": {"doubts": ["In DFT 3 of its 6 starts didn't stay whole, and the lowest of those became BBr* + Br*, so this minimum may be a high and short-lived one, whose energy is no guide to how strongly the face binds it."]}, "run_times": ["a search for a fragment's poses with the learned potential PET-MAD (67 atoms): 310 s on 16 vCPUs (Intel Xeon).", "relaxations with a learned potential, and not DFT (67 atoms): 18 s on one shared H100.", "rev-vdW-DF2 relaxation of a slab, 7 runs (64 to 67 atoms): 58 to 410 s each on 16 vCPUs (AMD EPYC, Intel Xeon).", "rev-vdW-DF2 single point on a slab, with a search for lower electronic states, 3 runs (64 to 67 atoms): 35 to 337 s each on 16 vCPUs (AMD EPYC, Intel Xeon).", "r²SCAN+rVV10 single point on a slab, with a search for lower electronic states, 2 runs (64 to 67 atoms): 113 to 196 s each on 16 vCPUs (AMD EPYC, Intel Xeon).", "optB88-vdW single point on a slab, with a search for lower electronic states, 2 runs (64 to 67 atoms): 64 to 75 s each on 16 vCPUs (AMD EPYC).", "RPBE single point on a slab, with a search for lower electronic states, 2 runs (64 to 67 atoms): 36 to 61 s each on 16 vCPUs (AMD EPYC, Intel Xeon).", "rev-vdW-DF2 force constants of an adsorbate by finite differences in the DFT code (67 atoms): 657 s on 16 vCPUs (Intel Xeon)."]}